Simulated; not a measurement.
{"property": "hyperfine couplings of a paramagnetic defect, as ESR and ENDOR would see them", "host": "4H-SiC", "formula": "SiC", "defect": "B on a site of Si next to an interstitial F", "symbol": "B_Si–F_i", "charge": -1, "spin_S": "1/2", "lies_on": "the quasi-cubic site of Si", "method": "Every coupling is calculated by DFT, and not measured, in the plane-wave PAW program VASP 6.6.1 (a patched build), with the tensors as in Szász, Hornos, Marsman and Gali (Phys. Rev. B 88, 075202). Each is under its method's name: the screened hybrid HSE06; DD-PBE0, an unscreened hybrid with a share of 1/ε∞ = 0.151 of exact exchange (with ε∞ from r²SCAN in our DFT code); the meta-GGA r²SCAN; or the GGA PBEsol. With less exact exchange a trapped carrier tends to spread further. The cell has 160 sites, on r²SCAN's lattice from our DFT code, with the Γ point alone, a cutoff of 400 eV and the PAW files B, C, F and Si_GW. The starting structure and the spin came from an earlier search over sites, shapes and spins, in r²SCAN and HSE06 in our DFT code. HSE06 relaxed it at that spin, aiming at forces under 0.05 eV/Å. Each method was then made self-consistent at that one structure and spin, from HSE06's orbitals. To show the one k-point's error, which is probably smaller in the hybrids, PBEsol was also run on a 2×2×2 Monkhorst–Pack mesh. The contact term includes VASP's perturbative term for the core's polarisation at B, C and F, which VASP finds with a GGA's potential in every method. It leaves out the frozen core's polarisation at Si. The calculation is scalar-relativistic, with no spin–orbit coupling, and so has no g shift and no orbital term. It has no vibrations either. Nuclear spins, moments and abundances are from EasySpin's table, after Stone (IAEA INDC(NDS)-0658 and 0650).", "lab_check": "For nuclei other than transition-metal guests' own, the method passed its check against 73 measured couplings of 45 centres: HSE06's median error in a coupling's size was 7%, with 65 within 30%. DD-PBE0's was 7%, r²SCAN's 10% and PBEsol's 19%. HSE06's median error in 16 measured quadrupole couplings' sizes was 8%, and 58 of 71 centres had the point group of their source's model. Signs weren't checked, and many of the measured values were read from abstracts or from others' tables. Another 8 measured centres have no finished calculation.", "known_error": "In tests in HSE06 on a few centres, the largest coupling of the atom with the most spin changed by up to 7% in a cell twice as large (5 centres, in SiC, AlN, Si₃N₄ and HfO₂), by up to 3% with a higher cutoff and finer grids (9 centres), and by under 1% when relaxed further (10). In the first two of those tests, weaker couplings changed by up to 11% and 6%. All of those were at the Γ point. For five more centres in smaller cells of InGaZnO₄, In₂O₃ and ZnO, three of them at a mean-value point, the higher cutoff and finer grids changed none by over 4%. In narrower gaps the spin reaches further, and the errors are larger: for Se⁺ in Si, in PBEsol, 512 sites on a mesh changed the nearest Si's coupling by about 20%, and a weaker one by over a factor of two. Each PAW file was tested on a few small radicals or free ions, against all-electron X2C in PySCF in the same functional, with the coupling's operator by our own code. Each isotope below has VASP's error in a for the worst test with s-like spin, and for the worst with pure p or d spin, whose a comes from polarisation alone, where there was such a test. Those errors are percentages of the all-electron HSE06 value, and a positive one lies on the side away from zero. With p or d spin, much of r²SCAN's and PBEsol's difference from HSE06 in a is this error in the core's treatment, so b and the atoms' spins compare the functionals more fairly. The field gradients weren't tested in that way. Quadrupole couplings of B, Zn, Ga, Ge and In may be somewhat off. Searching 61 defects again, with three times the random moves, found a lower state at 7 of their 183 stable charges (4%).", "definitions": "Couplings are for H = S·A·I, with the state's whole spin S, and include the sign of the isotope's magnetic moment. The isotropic part a is the contact term. The axial part b is half of the dipolar principal value of largest size, so an axial tensor has a + 2b along its axis and a − b across it. At g = 2, 28.0 MHz splits a line by 1 mT. Vzz is the electric field gradient's principal value of largest size, and η is |Vxx − Vyy|/|Vzz|. In the methods other than HSE06, b and Vzz are from the principal values whose axes lie nearest to HSE06's. An atom's spin is the net spin, in electrons, of all the space that is nearer to it than to any other atom, so a vacancy's is shared among its neighbours. The parts by angular momentum are those within its PAW sphere, which misses much of a diffuse orbital and can take in some of a neighbour's. Places are in Å from the defect's middle. They and the axes are in the Cartesian frame of the primitive cell below. A small v is a vacancy.", "notes": ["In the search this charge was never the lowest, at any Fermi level in the gap, so it would be seen only out of equilibrium, as after light or irradiation."], "structure_in_HSE06": {"in_words": "One B lies 0.49 Å from a 4-fold site of Si, with 1 F at 1.39 Å and 3 C at 1.71 to 1.72 Å. One F lies 0.94 Å from a 4-fold site of Si, with 1 B at 1.39 Å, 3 C at 1.90 to 2.34 Å and 1 Si at 2.31 Å. Those two atoms are 1.39 Å apart.", "atoms_as_element_x_y_z_spin": ["B -0.63 -0.26 0.12 0.01", "F 0.63 0.26 -0.12 0.08", "C -1.78 0.77 -0.62 0.00", "C -0.39 -1.78 -0.62 0.00", "C -0.42 -0.09 1.82 0.00", "C 1.94 1.30 -1.03 0.60", "Si 2.93 0.05 -0.13 0.01", "Si 1.37 2.76 -0.12 0.01"]}, "spin_on_all_atoms_by_element": {"HSE06": {"B": 0.01, "C": 0.76, "F": 0.08, "Si": 0.15}, "DD-PBE0": {"B": 0.01, "C": 0.74, "F": 0.08, "Si": 0.17}, "r²SCAN": {"B": 0.01, "C": 0.76, "F": 0.08, "Si": 0.15}, "PBEsol": {"B": 0.01, "C": 0.71, "F": 0.08, "Si": 0.19}, "PBEsol on the mesh": {"B": 0.01, "C": 0.72, "F": 0.08, "Si": 0.18}}, "isotopes": {"¹⁹F": {"I": "1/2", "γ/2π_MHz/T": 40.078, "natural_abundance_percent": 100.0, "tests_on_radicals": {"with s-like spin": {"all_electron_a_in_HSE06_MHz": 999, "VASP's_error_percent": {"HSE06": -1, "r²SCAN": 7, "PBEsol": 0}}, "with pure p spin": {"all_electron_a_in_HSE06_MHz": 153, "VASP's_error_percent": {"HSE06": 32, "r²SCAN": 205, "PBEsol": 59}}, "VASP's_error_in_b_in_HSE06_percent": 1}}, "¹¹B": {"I": "3/2", "γ/2π_MHz/T": 13.663, "Q_barn": 0.04059, "natural_abundance_percent": 80.1, "tests_on_radicals": {"with s-like spin": {"all_electron_a_in_HSE06_MHz": 375, "VASP's_error_percent": {"HSE06": 1, "r²SCAN": 2, "PBEsol": 4}}, "with pure p spin": {"all_electron_a_in_HSE06_MHz": -22.0, "VASP's_error_percent": {"HSE06": 99, "r²SCAN": -81, "PBEsol": 5}}, "VASP's_error_in_b_in_HSE06_percent": 2}}, "¹³C": {"I": "1/2", "γ/2π_MHz/T": 10.708, "natural_abundance_percent": 1.07, "tests_on_radicals": {"with s-like spin": {"all_electron_a_in_HSE06_MHz": 288, "VASP's_error_percent": {"HSE06": 1, "r²SCAN": 9, "PBEsol": 5}}, "with pure p spin": {"all_electron_a_in_HSE06_MHz": 83.2, "VASP's_error_percent": {"HSE06": 5, "r²SCAN": 40, "PBEsol": 19}}, "VASP's_error_in_b_in_HSE06_percent": 3}}, "²⁹Si": {"I": "1/2", "γ/2π_MHz/T": -8.465, "natural_abundance_percent": 4.6832, "tests_on_radicals": {"with s-like spin": {"all_electron_a_in_HSE06_MHz": -416, "VASP's_error_percent": {"HSE06": 1, "r²SCAN": -5, "PBEsol": 2}}, "with pure p spin": {"all_electron_a_in_HSE06_MHz": -145, "VASP's_error_percent": {"HSE06": 3, "r²SCAN": -15, "PBEsol": 8}}, "VASP's_error_in_b_in_HSE06_percent": -1}}}, "about_the_shells": "No symmetry was imposed on the runs. The approximate point group has those of the crystal's operations that keep the nearby atoms within 0.07 Å (0.2 Å in a flexible network, if its bonds match), and the main spins and their couplings within 15%, in HSE06 or on a mesh if one was run. Spins and tensors are averaged over it, since the supercell and its k-point often have less symmetry than the defect. Where they split like nuclei by more than that, the group found is too low. A shell is the nuclei of one element that lie about as far from the defect's middle and whose principal values match within about 5% of the largest, by symmetry or by chance. Its values are their mean, and its place, neighbours and axis are those of one of them. Only the defect's own atoms, those with the most spin and the most strongly coupled are given, and none that lies nearly as close to the defect's image in the next cell. The values are for one frozen structure, whose spin can be gathered on fewer atoms than ESR finds. A real centre that hops or tunnels between like distortions shows their average, and one on another of the host's sites may differ.", "approximate_point_group": "C1", "shells": [{"nucleus": "¹⁹F", "count": 1, "role": "the defect's own", "place_Å": "0.63 0.26 -0.12", "from_the_nearest_atom_with_the_most_spin_Å": 1.9, "neighbours": "1 B at 1.39 Å", "spin_on_each_atom": {"HSE06": 0.077, "DD-PBE0": 0.078, "r²SCAN": 0.077, "PBEsol": 0.079, "PBEsol on the mesh": 0.081}, "spin_in_its_sphere_in_HSE06": {"s": 0.012, "p": 0.053}, "isotropic_a_MHz": {"HSE06": 1236, "DD-PBE0": 1199, "r²SCAN": 1238, "PBEsol": 1102, "PBEsol on the mesh": 1100}, "core's_part_of_a_in_HSE06_MHz": -65.1, "axial_b_MHz": {"HSE06": 123, "DD-PBE0": 124, "r²SCAN": 123, "PBEsol": 126, "PBEsol on the mesh": 130}, "principal_values_in_HSE06_MHz": [1482, 1114, 1113], "axis_of_b_in_HSE06": "-0.54 -0.53 0.65"}, {"nucleus": "¹¹B", "count": 1, "role": "the defect's own", "place_Å": "-0.63 -0.26 0.12", "from_the_nearest_atom_with_the_most_spin_Å": 3.22, "neighbours": "1 F at 1.39 Å and 3 C at 1.71 to 1.72 Å", "spin_on_each_atom": {"HSE06": 0.013, "DD-PBE0": 0.014, "r²SCAN": 0.015, "PBEsol": 0.015, "PBEsol on the mesh": 0.015}, "spin_in_its_sphere_in_HSE06": {"s": 0.001, "p": 0.011}, "isotropic_a_MHz": {"HSE06": 3.1, "DD-PBE0": 2.95, "r²SCAN": 5.52, "PBEsol": 1.81, "PBEsol on the mesh": 1.84}, "core's_part_of_a_in_HSE06_MHz": -2.18, "axial_b_MHz": {"HSE06": 2.49, "DD-PBE0": 2.57, "r²SCAN": 2.69, "PBEsol": 2.62, "PBEsol on the mesh": 2.64}, "principal_values_in_HSE06_MHz": [8.09, 0.68, 0.54], "axis_of_b_in_HSE06": "0.89 0.39 -0.22", "quadrupole_coupling_eQVzz/h_MHz": {"HSE06": 1.31, "DD-PBE0": 1.32, "r²SCAN": 1.34, "PBEsol": 1.31, "PBEsol on the mesh": 1.29}, "η_in_HSE06": 0.12}, {"nucleus": "¹³C", "count": 1, "role": "the one with the most spin in HSE06", "place_Å": "1.94 1.30 -1.03", "neighbours": "3 Si at 1.80 to 1.83 Å and 1 F at 1.90 Å", "spin_on_each_atom": {"HSE06": 0.602, "DD-PBE0": 0.582, "r²SCAN": 0.602, "PBEsol": 0.525, "PBEsol on the mesh": 0.531}, "spin_in_its_sphere_in_HSE06": {"s": 0.021, "p": 0.318}, "isotropic_a_MHz": {"HSE06": 70.1, "DD-PBE0": 64.6, "r²SCAN": 120, "PBEsol": 57.7, "PBEsol on the mesh": 56.1}, "core's_part_of_a_in_HSE06_MHz": -66.3, "axial_b_MHz": {"HSE06": 57.9, "DD-PBE0": 56.4, "r²SCAN": 59.8, "PBEsol": 50.1, "PBEsol on the mesh": 50.8}, "principal_values_in_HSE06_MHz": [186, 12.3, 12.2], "axis_of_b_in_HSE06": "0.79 0.53 -0.33"}, {"nucleus": "¹³C", "count": 1, "place_Å": "2.89 3.67 -0.72", "from_the_nearest_atom_with_the_most_spin_Å": 2.57, "neighbours": "4 Si at 1.83 to 1.90 Å", "spin_on_each_atom": {"HSE06": 0.034, "DD-PBE0": 0.035, "r²SCAN": 0.035, "PBEsol": 0.039, "PBEsol on the mesh": 0.038}, "spin_in_its_sphere_in_HSE06": {"s": 0.005, "p": 0.015}, "isotropic_a_MHz": {"HSE06": 33.7, "DD-PBE0": 33.2, "r²SCAN": 35.9, "PBEsol": 32.4, "PBEsol on the mesh": 32.2}, "core's_part_of_a_in_HSE06_MHz": -2.34, "axial_b_MHz": {"HSE06": 3.37, "DD-PBE0": 3.47, "r²SCAN": 3.56, "PBEsol": 3.76, "PBEsol on the mesh": 3.56}, "principal_values_in_HSE06_MHz": [40.4, 30.4, 30.3], "axis_of_b_in_HSE06": "0.41 0.88 0.24"}, {"nucleus": "²⁹Si", "count": 1, "place_Å": "2.84 5.39 -0.08", "from_the_nearest_atom_with_the_most_spin_Å": 4.29, "neighbours": "4 C at 1.83 to 1.89 Å", "spin_on_each_atom": {"HSE06": 0.015, "DD-PBE0": 0.015, "r²SCAN": 0.016, "PBEsol": 0.016, "PBEsol on the mesh": 0.016}, "spin_in_its_sphere_in_HSE06": {"s": 0.003, "p": 0.009, "d": 0.001}, "isotropic_a_MHz": {"HSE06": -28.7, "DD-PBE0": -29.2, "r²SCAN": -31.9, "PBEsol": -30.5, "PBEsol on the mesh": -33.0}, "axial_b_MHz": {"HSE06": -3.1, "DD-PBE0": -3.16, "r²SCAN": -3.25, "PBEsol": -3.31, "PBEsol on the mesh": -3.0}, "principal_values_in_HSE06_MHz": [-34.8, -25.7, -25.5], "axis_of_b_in_HSE06": "-0.03 0.91 0.42"}, {"nucleus": "¹³C", "count": 1, "place_Å": "-0.22 0.02 -3.19", "from_the_nearest_atom_with_the_most_spin_Å": 3.31, "neighbours": "4 Si at 1.88 to 1.91 Å", "spin_on_each_atom": {"HSE06": 0.025, "DD-PBE0": 0.026, "r²SCAN": 0.026, "PBEsol": 0.027, "PBEsol on the mesh": 0.026}, "spin_in_its_sphere_in_HSE06": {"s": 0.004, "p": 0.013}, "isotropic_a_MHz": {"HSE06": 23.6, "DD-PBE0": 23.9, "r²SCAN": 25.6, "PBEsol": 25.4, "PBEsol on the mesh": 27.2}, "core's_part_of_a_in_HSE06_MHz": -2.22, "axial_b_MHz": {"HSE06": 2.65, "DD-PBE0": 2.68, "r²SCAN": 2.73, "PBEsol": 2.69, "PBEsol on the mesh": 2.53}, "principal_values_in_HSE06_MHz": [28.9, 21.0, 20.8], "axis_of_b_in_HSE06": "0.74 0.47 0.49"}, {"nucleus": "²⁹Si", "count": 1, "place_Å": "2.93 0.05 -0.13", "from_the_nearest_atom_with_the_most_spin_Å": 1.83, "neighbours": "4 C at 1.83 to 1.91 Å", "spin_on_each_atom": {"HSE06": 0.009, "DD-PBE0": 0.01, "r²SCAN": 0.007, "PBEsol": 0.011, "PBEsol on the mesh": 0.01}, "spin_in_its_sphere_in_HSE06": {"s": 0.003, "p": -0.003, "d": 0.005}, "isotropic_a_MHz": {"PBEsol": -32.7, "PBEsol on the mesh": -23.7}, "axial_b_MHz": {"HSE06": -0.92, "DD-PBE0": -0.96, "r²SCAN": -0.95, "PBEsol": -0.94, "PBEsol on the mesh": -0.83}, "principal_values_in_HSE06_MHz": [-26.7, -24.3, -23.6], "axis_of_b_in_HSE06": "0.84 -0.30 0.46"}, {"nucleus": "²⁹Si", "count": 1, "place_Å": "1.38 0.95 -2.71", "from_the_nearest_atom_with_the_most_spin_Å": 1.8, "neighbours": "4 C at 1.80 to 1.91 Å", "spin_on_each_atom": {"HSE06": 0.047, "DD-PBE0": 0.048, "r²SCAN": 0.043, "PBEsol": 0.05, "PBEsol on the mesh": 0.051}, "spin_in_its_sphere_in_HSE06": {"s": 0.001, "p": 0.001, "d": 0.017}, "isotropic_a_MHz": {"PBEsol": -16.1, "PBEsol on the mesh": -23.2}, "axial_b_MHz": {"HSE06": -2.63, "DD-PBE0": -2.67, "r²SCAN": -2.79, "PBEsol": -2.57, "PBEsol on the mesh": -2.68}, "principal_values_in_HSE06_MHz": [-13.0, -6.0, -4.13], "axis_of_b_in_HSE06": "-0.59 -0.31 0.75"}], "agreement_between_methods": {"about": "Each is against HSE06. The overlap is 1 − Σ|s − s′|/Σ(|s| + |s′|) over all atoms, and is 1 where their spins are the same. The counts and the mean are over the shells above that have a principal value of 5 MHz or more in HSE06, and the mean is of the changes' sizes, in the principal value whose axis lies nearest to that of HSE06's largest.", "DD-PBE0": {"overlap_of_the_atoms'_spins": 0.98, "shells_with_the_same_sign_of_a": "8 of 8", "same_strongest_shell": true, "mean_change_in_the_largest_principal_value_percent": 6}, "r²SCAN": {"overlap_of_the_atoms'_spins": 0.99, "shells_with_the_same_sign_of_a": "8 of 8", "same_strongest_shell": true, "mean_change_in_the_largest_principal_value_percent": 13}, "PBEsol": {"overlap_of_the_atoms'_spins": 0.92, "shells_with_the_same_sign_of_a": "8 of 8", "same_strongest_shell": true, "mean_change_in_the_largest_principal_value_percent": 18}}, "host_crystal": {"space_group": "P6_3mc", "primitive_cell_Å": ["3.0779 0.0000 0.0000", "-1.5390 2.6655 0.0000", "0.0000 0.0000 10.0772"], "supercell_matrix": [[0, 4, 0], [2, -1, -1], [-5, -2, 0]], "nearest_image_Å": 12.3}, "run_times": ["a rough start in PBEsol or PBEsol+U, an HSE06 relaxation, and the couplings in HSE06 and then in the three other methods, and in PBEsol on a mesh, in VASP (161 atoms): 4,107 s on 16 vCPUs (AMD EPYC)."]}